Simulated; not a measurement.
{"formula": "Ba2Ga6O11", "space_group": "Pnnm", "property": "point defect", "of": {"defect": "interstitial O"}, "method": {"name": "HSE06 supercell at one k-point, with the atoms held where r²SCAN left them after a search in PBEsol, and corrected for its size", "program": "VASP 6.6.1, with our DFT code for the band gap and the permittivities, and pydefect 0.10.1 for the correction"}, "notes": ["Charges from 0 to −2 were calculated, in a supercell of 152 atoms whose images lie 10.2 Å apart. There, at one mean-value k-point, away from Γ, VASP relaxed nine defect structures with PBEsol, and then, with r²SCAN, the best at each charge that the defect held. A relaxation stops, often at its first step in the second functional, once it is predicted to gain under 4 meV more in the first or 8 meV in the second, and that gain is counted. One that runs out of steps may have up to 50 meV left. The size correction (after Kumagai and Oba) uses a static permittivity of 11.5 to 13.1 by axis.", "Only its likeliest places were calculated, so a lower one may have been missed. Only the nearest neighbours are listed, so longer bonds may be left out.", "The remaining notes are on the crystal's structure and ground state.", "The gap in r²SCAN is typically 20 to 30% too narrow, by our tests."], "caution": "Some of these results are doubtful; see the notes after them.", "values": {"host_band_gap_eV": 4.54, "stable_charges": [0, -2], "further_charges_may_be_stable": true, "transition_levels": [{"charges": "0/-2", "above_valence_band_eV": 2.79, "below_conduction_band_eV": 1.75}]}, "structure": {"cell": {"a": 5.096, "b": 22.998, "c": 8.805}, "sites": [["Ba", "4g", 0.0335, 0.155, 0], ["Ba", "4g", 0.3936, 0.6402, 0], ["Ga", "2a", 0, 0, 0], ["Ga", "2c", 0, 0.5, 0], ["Ga", "4e", 0, 0, 0.3328], ["Ga", "8h", 0.0103, 0.4272, 0.3207], ["Ga", "8h", 0.1137, 0.2868, 0.2058], ["O", "4g", 0.0605, 0.2989, 0], ["O", "4g", 0.3275, 0.0546, 0], ["O", "4g", 0.3279, 0.456, 0], ["O", "8h", 0.0063, 0.6529, 0.3208], ["O", "8h", 0.0278, 0.7835, 0.2632], ["O", "8h", 0.1442, 0.951, 0.1633], ["O", "8h", 0.1777, 0.548, 0.1576]], "relaxed_in": "r²SCAN", "starting_structure": "a calculated one from the Materials Project"}, "ground_state": {"method": "r²SCAN", "program": "our DFT code", "energy_above_hull_meV_per_atom": 0, "magnetic_order": "none"}, "notes_on_the_results": {"notes": ["VASP then ran HSE06 on three of the defect's structures and on the perfect cell, with the atoms held. Those are the states that were stable in r²SCAN or might become so, and the hybrid hasn't tested any other charge. The valence-band top is the perfect cell's highest level, moved by r²SCAN's step from its k-point to the true top, and the gap of 4.5 eV is HSE06's by our DFT code.", "As the Fermi level rises through the gap, the defect's charge goes from 0 to −2. (0/−2) lies 2.79 eV above the valence-band top and 1.75 eV below the conduction-band bottom. It takes more than one electron at once (negative U), and there the charge −1 lies 0.38 eV higher. No positive state was found to be stable in the gap.", "Counting from the valence-band top, the study from r²SCAN's energies, in the same gap, has (0/−2) at 2.61 eV.", "At a charge of −2, it has 2 Ga at 1.95 Å and 2 Ba at 2.58 to 2.62 Å, and one O atom has moved 0.7 Å away from it. At a charge of 0, it has 1 O at 1.50 Å, and one O atom has moved 0.8 Å away from it.", "At a charge of 0, HSE06 leaves a force of 1.0 eV/Å, net of any in the perfect cell, on an atom, so that state might gain up to some tenths of an eV by relaxing.", "No run was made at a positive charge, since the search stops where PBEsol shows no level of the defect's own for more holes, so such a state isn't ruled out.", "HSE06 often makes so wide a gap too narrow, by a few tenths of an eV or, in the widest, by over 2 eV, so levels may lie further from one edge or both than is given, and one just inside the true gap may be missed."], "on_the_method": {"known_error": "This sort of defect wasn't checked systematically, but donors' levels deeper than 0.1 eV were 0.3 eV from measured ones on average, and anion vacancies' 0.5 eV."}}, "run_times": {"this_property": ["Our DFT code, r²SCAN single point (76 atoms, 15 k-points): 15 s on 16 vCPUs (AMD EPYC).", "Our DFT code, HSE06 single point with band energies (76 atoms, 6 k-points, bands at 1 k-point): 6.0 min on 32 vCPUs (Intel Xeon).", "Our DFT code, r²SCAN single point with band energies (76 atoms, 24 k-points, bands at 4 k-points): 31 s on 16 vCPUs (AMD EPYC).", "Our DFT code, r²SCAN DFPT Γ-point phonons, permittivity and Born charges with their ground state (76 atoms, 15 k-points, further k-points of its own for the field's response): 10 min on 16 vCPUs (AMD EPYC).", "pydefect, finite-size charge corrections, 8 runs: 2 to 4 s each on 4 vCPUs, summing to 23 s.", "Its runs, timed or not, include those on the perfect crystal, and the semilocal search for the defect's structures."]}}